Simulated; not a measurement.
{"step": "SiCl3N(CH3)2* → SiCl2N(CH3)2* + Cl*", "face": "MnP-type RhSi(011)", "about": "Part of a network of reactions for the thermal atomic layer deposition of RhSi on itself. The slab was cut from the crystal at rev-vdW-DF2's lattice (a = 5.570, b = 3.107, c = 6.393 Å), and is 7.0 Å thick, with its lowest 50% of atoms held and Si outermost. In rev-vdW-DF2 it had the lowest surface energy of 38 endings of 9 low-index faces that aren't polar, each in its smallest cell, at chemical potentials midway between those of the film's equilibria with its two neighbouring solids. In rev-vdW-DF2's tests of this slab with Cl, CO and an adatom, a finer k-mesh than the energies' moved an energy of adsorption by up to 0.02 eV (1.2%), and more held layers by 0.05 eV (3.8%), where the percentages are of those energies' mean size. The film is taken to be this form of the crystal, though it may grow in another, or be amorphous.", "method": "Plane-wave PAW DFT in our DFT code. rev-vdW-DF2 made the structures and vibrations, from starts that learned potentials proposed, and r²SCAN+rVV10, optB88-vdW and RPBE are single points on those structures. optB88-vdW is close kin to rev-vdW-DF2, so their agreement shows little, and RPBE has no dispersion, so it binds large fragments too weakly. A star marks what is adsorbed. Each fragment is alone in its cell on a clean face, where a film that grows is crowded and rough. Energies are electronic, with no zero-point energy unless they say so. The slab is Rh48Si48, with its lowest 48 atoms held, in a cell of 1.58 nm² by 25 Å, with a dipole correction. Its k-mesh is 2×2 shifted for structures and 2×2 shifted for energies, which are extrapolated from a Gaussian smearing of 0.2 eV. Each energy had a search for lower electronic states. rev-vdW-DF2's also tested for a magnet, and the other methods have spin only where it found one. Wavenumbers are with the slab held still, so by the reduced mass the stretch of a bond to one of its atoms is too low, by up to about half where that atom is much the lighter. Reactants and products are each at their lowest found, and apart, from runs that aren't among those timed here. For a metal complex that any cycle doses, a whole silane, H2, O2, O3 and N2O, that is only among the forms in which it lands from the gas. Free molecules and solids were relaxed in rev-vdW-DF2 too, in cells and meshes of their own, and each method has one cutoff for them and the slab. Atoms count as bonded within 1.22 times the sum of their covalent radii plus 0.1 Å, and hollows of different stacking aren't told apart.", "search": "The learned potential PET-MAD began 18 scans and 40 guesses with the bonds half made, and refined the lowest, which it also tried at 24 other places. Another learned potential climbed from 32 copies of the lowest tops. DFT tried 3 of the lowest paths, and a lower one may exist. Moves between sites and conformers are taken to be faster than the step. One calculator jumped between all these structures, which is the likely cause of any warning on its trajectory's energy.", "known_errors": ["Against 15 barriers of small molecules on Ru, Rh, Ir and NiAl, derived from measurements (three are those of functionals that match molecular beams, one of them RPBE), the mean absolute error was 0.41 eV (46% of the mean size) in rev-vdW-DF2, 0.50 (55%) in r²SCAN+rVV10, 0.35 (39%) in optB88-vdW and 0.16 (18%) in RPBE. On average rev-vdW-DF2 put the 7 from the gas 0.56 eV (77%) too low, the 5 splittings on the surface 0.29 eV (31%) too low and the 3 recombinations 0.28 eV (22%) too high. In rev-vdW-DF2, 29 differences between them of over 0.2 eV (0.87 on average) were 58% off, and 86% had the right sign. So rev-vdW-DF2 missed our pass mark (0.2 eV and 25%, with differences under 50% off and 85% right in sign). RPBE met it. Trends between faces are barely tested. No measured case had a halogen, a precursor or a large ligand, or was on Mo or a silicide.", "A random 162 steps were searched again on PET-MAD alone, about three times as hard and from another seed. In rev-vdW-DF2 its top was over 0.1 eV lower (about 14% of a typical barrier) in 24, and that much higher in 11. Only 10 of the lower ones were converged saddles that lead to the products, and those were at most 0.5 eV lower.", "As a test of the program alone, VASP made r²SCAN+rVV10 single points on the same structures for 1099 steps of smaller fragments without spin. Its barriers differed from our DFT code's by a mean 0.004 eV (0.6% of their mean size), and by at most 0.03."], "outcome": "The top is a saddle that was converged on DFT's forces, with a negative curvature along its mode. DFT relaxations from its two sides gave the structures before and after it. Those could stop at 0.05 eV/Å, so either may be a shelf and no true minimum.", "top_above_the_reactants_eV": {"rev-vdW-DF2": 0.44, "r²SCAN+rVV10": 0.49, "optB88-vdW": 0.5, "RPBE": 0.64, "range": "0.20 eV, 39% of their mean size (0.06 eV without RPBE)"}, "top_above_the_free_molecule_eV": {"rev-vdW-DF2": -0.58, "r²SCAN+rVV10": -0.69, "optB88-vdW": -0.61, "RPBE": 0.99, "range": "1.68 eV, 234% of their mean size (0.11 eV without RPBE)", "signs": "differ, but only by RPBE's"}, "reaction_energy_eV": {"rev-vdW-DF2": -1.62, "r²SCAN+rVV10": -1.7, "optB88-vdW": -1.56, "RPBE": -1.46, "range": "0.24 eV, 15% of their mean size (0.14 eV without RPBE)", "signs": "agree"}, "rates": {"about": "By transition-state theory, at kT/h over the highest in free energy of the top and the two sides, with no tunnelling, diffusion or count of equivalent paths. Where two fragments meet, a constant is per site, and is to be multiplied by both coverages. The adsorbate's atoms vibrate harmonically on a rigid slab, with imaginary modes and those under 50 cm⁻¹ raised to that, which understates the entropy of what is loosely bound.", "°C": [200, 300, 400], "forward": {"rev-vdW-DF2_zero_point_change_to_the_top_eV": -0.02, "rev-vdW-DF2_prefactor_over_the_top_at_300_°C_per_s": "1.8e+12", "log10_rate_constant_per_s": {"rev-vdW-DF2": [7.8, 8.6, 9.2], "r²SCAN+rVV10": [7.2, 8.1, 8.7], "optB88-vdW": [7.2, 8.1, 8.7], "RPBE": [5.7, 6.8, 7.7], "range": [2.1, 1.8, 1.5], "range_without_RPBE": [0.6, 0.5, 0.5]}}, "backward": {"rev-vdW-DF2_zero_point_change_to_the_top_eV": -0.01, "rev-vdW-DF2_prefactor_over_the_top_at_300_°C_per_s": "3.3e+12", "log10_rate_constant_per_s": {"rev-vdW-DF2": [-9.3, -5.5, -2.8], "r²SCAN+rVV10": [-10.7, -6.7, -3.8], "optB88-vdW": [-9.3, -5.5, -2.8], "RPBE": [-9.7, -5.8, -3.1], "range": [1.4, 1.2, 1.0], "range_without_RPBE": [1.4, 1.2, 1.0]}}, "from_the_gas": {"about": "Of an ideal gas that is trapped at every collision, and then either leaves or takes this step, on 15 sites a nm².", "collisions_per_site_and_s_at_10_Pa": [6000.0, 5500.0, 5100.0], "log10_chance_per_collision": {"rev-vdW-DF2": [-0.8, -1.7, -2.3], "r²SCAN+rVV10": [-0.1, -0.7, -1.4], "optB88-vdW": [-0.5, -1.3, -2.0], "RPBE": [-17.4, -15.4, -13.9], "range": [17.3, 14.7, 12.5], "range_without_RPBE": [0.7, 1.0, 0.9]}}}, "in_rev-vdW-DF2": {"apart": {"SiCl3N(CH3)2*": "N to 1 Si", "SiCl2N(CH3)2*": "N to 1 Si; Si to 1 Rh and 1 Si", "Cl*": "Cl to 1 Si"}, "along_the_path": {"before": {"eV_against_the_top_on_the_structures_mesh": -0.43, "parting_Si10–Cl12_Å": 2.03, "bonded": "N to 1 Si"}, "top": {"eV_against_the_top_on_the_structures_mesh": 0.0, "parting_Si10–Cl12_Å": 2.14, "bonded": "N to 1 Si; Cl to 1 Si"}, "after": {"eV_against_the_top_on_the_structures_mesh": -1.62, "parting_Si10–Cl12_Å": 3.74, "bonded": "N to 1 Si; Si to 1 Rh and 1 Si; Cl to 1 Si"}}, "at_the_top": {"bonds_to_the_slab_Å": {"N5–Si(s)": [1.97], "Cl12–Si(s)": [2.65]}, "own_bonds_Å": {"C1–N5": 1.5, "N5–C6": 1.5, "N5–Si10": 1.87, "Si10–Cl11": 2.12, "Si10–Cl12": 2.14, "Si10–Cl13": 2.06}, "bader_charge_e": -0.29, "bader_charges_e": {"C1": 0.25, "N5": -1.53, "C6": 0.26, "Si10": 2.6, "Cl11": -0.72, "Cl12": -0.69, "Cl13": -0.72}, "work_function_eV": {"clean": 4.84, "with_it": 4.49}, "largest_move_of_a_slab_atom_Å": 0.14, "wavenumbers_cm-1": "93i 25 54 55 83 94 114 143 203 226 228 239 272 274 293 301 400 417 508 546 580 844 976 1073 1085 1146 1197 1376 1403 1409 1422 1435 1442 2920 2939 2997 3022 3025 3053", "structure_Å": "C1 0.00 0.00 2.48; H2 -0.09 -0.08 3.57; H3 -0.44 0.94 2.12; H4 -0.52 -0.84 1.98; N5 1.45 -0.01 2.09; C6 2.12 1.16 2.75; H7 3.20 1.13 2.56; H8 1.71 2.08 2.29; H9 1.92 1.15 3.83; Si10 2.28 -1.62 2.51; Cl11 2.15 -1.44 4.62; Cl12 1.10 -3.40 2.53; Cl13 4.34 -1.55 2.37; Si(s) 1.67 0.03 0.13; Si(s) 0.38 -3.37 -0.02"}}, "notes": ["SiCl3N(CH3)2* is taken as it lands from the gas, with no full bond from its Si to the slab. A form with one may be much lower, and may be the one in which it lands on another face.", "In RPBE the reactant lies above the free molecule at this structure, so that method's rates here mean little."], "run_times": ["a search for a fragment's poses with the learned potential PET-MAD (109 atoms): 1,494 s on 16 vCPUs (Intel Xeon).", "a search for a step's saddles with the learned potential PET-MAD (109 atoms): 1,306 s on 16 vCPUs (AMD EPYC).", "rev-vdW-DF2 search for a saddle and its ends in our DFT code, with the learned potential PET-MAD choosing the steps, 2 runs (109 atoms): 926 to 2,119 s each on 16 vCPUs (Intel Xeon).", "rev-vdW-DF2 relaxation of a slab in our DFT code (96 atoms): 34 s on 16 vCPUs (AMD EPYC).", "rev-vdW-DF2 single point on a slab in our DFT code, with a search for lower electronic states, 3 runs (96 to 109 atoms): 30 to 278 s each on 16 vCPUs (AMD EPYC).", "r²SCAN+rVV10 single point on a slab in our DFT code, with a search for lower electronic states, 2 runs (96 to 109 atoms): 138 to 250 s each on 16 vCPUs (AMD EPYC, Intel Xeon).", "optB88-vdW single point on a slab in our DFT code, with a search for lower electronic states, 2 runs (96 to 109 atoms): 26 to 43 s each on 16 vCPUs (AMD EPYC).", "RPBE single point on a slab in our DFT code, with a search for lower electronic states, 2 runs (96 to 109 atoms): 19 to 35 s each on 16 vCPUs (AMD EPYC).", "searches for saddles and their ends with a learned potential, and not DFT (109 atoms): 18 s on one shared H100.", "rev-vdW-DF2 force constants of an adsorbate by finite differences in our DFT code, 3 runs (109 atoms): 492 to 1,503 s each on 16 vCPUs (AMD EPYC, Intel Xeon)."]}